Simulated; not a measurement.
{"formula": "C12H30Cl3CoN6", "space_group": "R-3", "property": "effective masses", "method": {"name": "r²SCAN+rVV10 without spin–orbit coupling or phonons, as the bare bands' conductivity masses, averaged over each edge's carriers at 300 K", "program": "The DFT code and BoltzTraP2 26.3.1"}, "notes": ["A carrier's mass is the harmonic mean over directions.", "The distance to the next band is the least at one k-point, among the states within 0.1 eV of the edge.", "A density-of-states mass gives the effective density of states at 300 K, and can lie under the conductivity mass where a band isn't parabolic.", "Values are capped at 50 mₑ. A heavier mass is only rough, and the interpolation's noise can make it far too light.", "Coordinates of k are in the reciprocal axes of the conventional cell.", "The remaining notes are on the crystal's structure and ground state.", "In a crystal of molecules, the gap in r²SCAN+rVV10 was typically 35 to 45% narrower than by G₀W₀ in our tests."], "caution": "The crystal's structure or ground state is in some doubt; see the notes after the results.", "structure": {"cell": {"a": 9.018, "c": 18.615}, "sites": [["N", "18f", 0.1004, 0.2184, 0.9455], ["H", "18f", 0.0171, 0.7544, 0.2568], ["H", "18f", -0.0069, 0.2783, 0.6131], ["H", "18f", 0.0263, 0.8304, 0.691], ["H", "18f", 0.0135, 0.4504, 0.7581], ["H", "18f", 0.0583, 0.1907, 0.8934], ["Co", "3a", 0, 0, 0], ["C", "18f", -0.0081, 0.3792, 0.6451], ["C", "18f", 0.0027, 0.7117, 0.9449], ["Cl", "3b", 0, 0, 0.5], ["Cl", "6c", 0, 0, 0.1961]], "relaxed_in": "r²SCAN+rVV10", "starting_structure": "a measured one from the Crystallography Open Database"}, "values": {"electron_mass_mₑ": 31, "electron_masses_by_direction_mₑ": {"in the ab plane": 28, "along c": 38}, "electron_density_of_states_mass_mₑ": 24, "effective_density_of_conduction_states_at_300_K_per_cm3": 2.9e+21, "conduction_bottom_at": "zone-boundary point k = (0, 0.5, 1)", "distance_to_the_next_conduction_band_eV": 0.0, "hole_mass_mₑ": "over 50", "hole_masses_by_direction_mₑ": {"in the ab plane": "over 50", "along c": "over 50"}, "hole_density_of_states_mass_mₑ": 31, "effective_density_of_valence_states_at_300_K_per_cm3": 4.4e+21, "valence_top_at": "zone-boundary point k = (0, 0.5, 1)", "distance_to_the_next_valence_band_eV": 0.0}, "ground_state": {"method": "r²SCAN+rVV10", "program": "dft", "energy_above_hull_meV_per_atom": 122, "magnetic_order": "none"}, "notes_on_the_results": {"notes": ["Holes, whose edge lies at the zone-boundary point k = (0, 0.5, 1): 62 mₑ in the ab plane and 120 along c, with a harmonic mean of 73. Their density-of-states mass, with all bands and valleys, is 31.1 mₑ. At the edge's own wavevector, the next band lies 0.05 eV lower. Among the states within 0.1 eV of the edge, that vertical distance falls to zero.", "The remaining notes are on the crystal's structure and ground state.", "The crystal's relaxation moved far from the starting structure.", "Its volume ends 6% larger and its cell's c ends 11% longer than in the measured structure from which it began, which is beyond the usual error."], "on_the_method": {"known_error": "We have no test on crystals of molecules or on bands as narrow as its electrons' and holes', whose masses depend strongly on the functional, and whose real carriers often hop as small polarons."}}, "run_times": {"this_property": ["r²SCAN+rVV10 single point with band energies, 5 runs (52 atoms, 3×3×3 k-mesh): from 3 s (bands at 2 k-points) to 33 s (bands at 320 k-points) on 16 vCPUs (AMD EPYC), summing to 97 s.", "BoltzTraP2, band interpolation and Boltzmann transport (52 atoms, 5 bands, 84 irreducible k-points): 5 s on 4 vCPUs (AMD EPYC).", "Together these used 26 vCPU-minutes."]}}